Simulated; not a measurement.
{"formula": "Li2CuAs", "space_group": "P6_3/mmc", "property": "surface energy and work function", "of": {"face": "(0 0 0 1)", "termination": "Li, with CuAs at 1.30 Å beneath it as cut"}, "method": {"name": "r²SCAN on a slab", "program": "dft", "known_error": "In our r²SCAN tests, work functions were 0.2 eV too low on average and up to 0.7 (37 faces of 16 crystals), and five elements' mean surface energies within 21% of measurement; compounds' are untested."}, "notes": ["The surface stress is rough: in our test on one face of a metal, it went from 0.8 to 1.9 N/m with the mesh and the thickness.", "The cut breaks 20.1 Li–Li (2.76 Å) and 13.4 Li–As (2.66 Å) bonds per nm², for the two new faces together.", "The slab is bare and stoichiometric. A learned potential (PET-OMat) chose its cut and starting positions, from which r²SCAN relaxed it. A reconstruction may have been missed, and no other thickness was tried."], "caution": "The crystal's structure or ground state is in some doubt; see the notes after the results.", "values": {"surface_energy_J_per_m2": 0.41, "work_function_eV": 1.78, "tensile_surface_stress_averaged_over_directions_N_per_m": 0.6, "outer_atoms_move_out_from_slab_middle_A": {"Li": -0.08}}, "structure": {"cell": {"a": 4.153, "c": 7.927}, "sites": [["Li", "4f", "1/3", "2/3", 0.5861], ["Cu", "2b", 0, 0, 0.25], ["As", "2c", "1/3", "2/3", 0.25]], "relaxed_in": "r²SCAN", "starting_structure": "a calculated one from the Materials Project", "slab": {"atoms": 16, "thickness_A": 15.9, "surface_cell": {"a": 4.15, "b": 4.15, "gamma": 120.0}}}, "ground_state": {"method": "r²SCAN", "program": "dft", "energy_above_hull_meV_per_atom": 0, "magnetic_order": "none"}, "notes_on_the_results": {"notes": ["The remaining notes are on the crystal's structure and ground state.", "Learned potentials relaxed some other structures of this formula and put them higher, and DFT didn't calculate them, so one may still be lower."]}, "run_times": {"this_property": ["The learned potential PET-OMat, first guess at the structure, which DFT may not use (8 atoms): 12 s on 4 vCPUs (AMD EPYC).", "The learned potential PET-OMat, screening and relaxations of candidate slabs, 3 runs (at most 112 atoms): from 46 s (1 face) to 3.7 min (13 faces) on 16 vCPUs, summing to 5.2 min.", "r²SCAN relaxation in a fixed cell, 3 runs (cell with vacuum): from 7 s (16 atoms, 81 k-points, 4 steps) to 71 s (32 atoms, 45 k-points, 8 steps) on 16 vCPUs (AMD EPYC), summing to 1.7 min.", "r²SCAN single point, 3 runs (cell with vacuum): from 7 s (16 atoms, 196 k-points) to 51 s (32 atoms, 98 k-points) on 16 vCPUs (AMD EPYC), summing to 83 s.", "r²SCAN single point, 3 runs (8 atoms): from 15 s (1,764 k-points) to 98 s (1,960 k-points) on 4 vCPUs (Intel Xeon), summing to 2.8 min.", "r²SCAN single point with band energies (24 atoms, 98 k-points, bands at 26 k-points, cell with vacuum): 28 s on 16 vCPUs (AMD EPYC).", "Together these used 2.5 vCPU-hours.", "These runs were for 3 cuts of its faces together."]}}